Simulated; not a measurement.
{"formula": "Tl2O3", "space_group": "R-3c", "property": "optical response and colour of a metal", "method": {"name": "r²SCAN", "program": "dft", "known_error": "In our tests on 21 metals, its reflectance near 633 nm missed the measured one by 4 percentage points in the median, but by 19 to 28 in copper, TiN and AuAl₂, and in an earlier test by 38 in VN."}, "notes": ["The spectrum is that of independent particles, without local fields or spin–orbit coupling. The free electrons' damping isn't calculated, but taken as 0.1 eV. The transitions between bands are smeared by 0.1 eV, and their lifetimes, which would smooth peaks and dips, are left out.", "A reflectance is a flat surface's at normal incidence, and the colour is that of its mirror reflection in daylight. They and ε are means over polarisations. The film is free-standing and has that mean ε, and the sunlight is AM1.5G. The sphere is far smaller than the wavelength, and a value for a range is a mean over photon energy."], "caution": "Some of these results are doubtful; see the notes after them.", "structure": {"cell": {"a": 5.782, "c": 14.912}, "sites": [["Tl", "12c", 0, 0, 0.1384], ["O", "18e", 0.2927, 0, 0.25]], "relaxed_in": "r²SCAN", "starting_structure": "a calculated one from the Materials Cloud three-dimensional crystals database, as copied in the data set Massive Atomic Diversity"}, "values": {"unscreened_plasma_energy_of_free_electrons_eV": null, "polarisation_of_plasmon_and_onset": "none, as they are those of the mean ε", "lowest_plasmon_eV": null, "interband_onset_eV": null, "reflectance_percent": {"450 nm": 21, "550 nm": 21, "633 nm": 21, "650 nm": 21}, "permittivity_at_633_nm": {"ε1": 6.1, "ε2": 3.0}, "interband_ε2": {"0.5 eV": 1.6, "0.75 eV": 1.9, "1 eV": 2.7, "1.25 eV": 3.1, "1.5 eV": 3.0, "2 eV": 3.0, "3 eV": 3.1, "5 eV": 5.0}, "colour_CIELAB": {"L*": 53, "a*": 0, "b*": 0, "C*": 0}, "sunlight_absorbed_by_an_opaque_piece_percent": 78, "daylight_through_a_10_nm_film_percent": 70, "width_of_hyperbolic_range_eV": 0.0, "absorption_of_a_small_sphere_in_water_um2_per_um3": {"400 to 700 nm": 8.0, "700 to 1350 nm": 3.8}, "mean_interband_ε2_from_800_to_2500_nm": 2.5}, "ground_state": {"method": "r²SCAN", "program": "dft", "energy_above_hull_meV_per_atom": 23, "magnetic_order": "none"}, "notes_on_the_results": {"notes": ["In this method it is a semimetal, whose few free carriers depend on how the Fermi level is smeared. Their plasma energy comes out about 0.6 eV, which is too rough to count as a value, and the plasmon gets none either.", "Up to 8 eV, the mean ε₂ of the transitions between bands has local peaks of 5.7 at 4.1 eV and 5.4 at 7.4 eV. It is already over 1 at 0.3 eV, the lowest energy that is looked at, so no onset is given.", "At 633 nm, depending on the polarisation, it reflects 22% across c and 19% along c, a contrast of 3 points.", "The absorption of a small sphere of it in water has no strong, clear peak between 0.5 and 5 eV, but rises to 38 μm² per μm³ by 5 eV. The sphere's plasmon needs ε₁ near −3.5 and a small ε₂.", "From 7.48 eV to 7.98 eV, ε₁ is negative for one polarisation and positive for another. But to count as hyperbolic it has to be larger in size than ε₂ in both, and no such range is 0.05 eV wide. Within that stretch it comes nearest at 7.76 eV, where ε is −0.97 + 3.4i across c and 2.3 + 2.4i along c.", "The remaining notes are on the crystal's structure and ground state.", "The crystal lies 23 meV per atom above another structure of this formula, a measured one (COD 1535188) in space group Ia-3.", "The ground state's bands, in r²SCAN, touch or overlap only slightly, and that functional can close a real gap.", "Spin–orbit coupling takes the ground state's density of states at the Fermi level from 0.04 to 0.00 per eV per atom."]}, "run_times": {"this_property": ["r²SCAN single point with independent-particle optics (10 atoms, 432 k-points, 45 empty bands): 14 min on 4 vCPUs (AMD EPYC)."]}}